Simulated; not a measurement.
{"formula": "Ni6SnTe2", "space_group": "I4mm", "property": "magnetic moments under pressure", "method": {"name": "r²SCAN, from cells of slightly less and more volume with the shape and atoms relaxed, at 0 K", "program": "dft", "known_error": "In our tests of r²SCAN on three strongly magnetic metals, the net moment's fall with pressure was within 12% of the measured one in two of them, but three times too small in YFe₂, and in 29 crystals whose d ln m/d ln V was 1 or more, another meta-GGA found no magnetic order in half, and typically differed by a factor of two in the rest."}, "notes": ["The values leave out spin–orbit coupling."], "caution": "The crystal's structure or ground state is in some doubt; see the notes after the results.", "structure": {"cell": {"a": 3.77, "c": 19.149}, "sites": [["Ni", "2a", 0, 0, 0], ["Ni", "2a", 0, 0, 0.307], ["Ni", "4b", 0, 0.5, 0.0929], ["Ni", "4b", 0, 0.5, 0.4053], ["Sn", "2a", 0, 0, 0.4984], ["Te", "2a", 0, 0, 0.1763], ["Te", "2a", 0, 0, 0.8161]], "relaxed_in": "r²SCAN", "starting_structure": "a calculated one from the Materials Project"}, "values": {"log_moment_slope_with_log_volume": 8.02, "hydrostatic_bulk_modulus_GPa": 120}, "ground_state": {"method": "r²SCAN", "program": "dft", "energy_above_hull_meV_per_atom": 38, "magnetic_order": "ferromagnetic", "kind_of_order_is_decided_in_this_method": false}, "notes_on_the_results": {"notes": ["With 2% less and more volume (steps of 0.02 in ln V), and the shape and atoms relaxed, in the same magnetic order, the pressure changes by +2.52 and −2.27 GPa, which is a bulk modulus of 120 GPa. Each 1% of volume changes a by 0.38% and c by 0.25%.", "The integral of the spin density's size, which is 0.05 μB per atom, changes by −18.46% when squeezed and by +13.60% when stretched, so d ln m/d ln V is 8.02. The net moment changes by −0.078 and +0.072 μB per formula unit.", "The remaining notes are on the crystal's structure and ground state.", "The magnetic order is undecided, since the lowest states are too close to rank with confidence. DFT often gives a metal weak moments that the real one lacks, so this one's may not be real."]}, "run_times": {"this_property": ["r²SCAN relaxation in a fixed cell, 3 runs (9 atoms, 675 k-points, spin-polarised): from 29 s (2 steps) to 47 s (3 steps) on 16 vCPUs (AMD EPYC), summing to 2.0 min.", "r²SCAN relaxation in a fixed cell, 2 runs (9 atoms, 675 k-points, spin-polarised, 4 steps): 1.7 to 4.3 min each on 4 vCPUs.", "Together these used 56 vCPU-minutes."]}}